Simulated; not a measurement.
{"formula": "SrVF4", "space_group": "C2/c", "property": "band gap", "method": {"name": "HSE06, without phonons or spin–orbit coupling", "program": "dft", "known_error": "In our tests on 44 magnetic insulators of 3d metals, HSE06 missed the measured gap, mostly an edge of absorption, by 0.7 eV on average, and was usually too wide."}, "notes": ["HSE06's band edges were sought on its k-mesh, at points where the ground state's bands lie at or near their edges, and where its own levels pointed to a narrower gap. So a place that symmetry doesn't fix is usually taken from those bands, and is only rough.", "Excitations within a partly filled d shell can absorb light far below this gap.", "Coordinates of k are in the reciprocal axes of the conventional cell.", "The remaining notes are on the crystal's structure and ground state.", "r²SCAN+U can choose the wrong magnetic order, or give one to a crystal that really has none."], "structure": {"cell": {"a": 7.258, "b": 11.291, "c": 5.36, "beta": 127.47}, "sites": [["Sr", "4e", 0, 0.1393, 0.25], ["V", "4e", 0, 0.5783, 0.25], ["F", "8f", 0.1463, 0.2948, 0.6485], ["F", "8f", 0.234, 0.4651, 0.235]], "relaxed_in": "r²SCAN+U (U = 1 eV on V)", "starting_structure": "a calculated one from the Alexandria database"}, "values": {"band_gap_eV": 3.7, "gap_type": "indirect, but nearly direct", "valence_top_at": "near k = (0.5, 0, 0.14)", "conduction_bottom_at": "Γ", "least_direct_gap_eV": 3.71, "least_direct_gap_at": "Γ", "sizes_of_the_largest_moments_within_atomic_spheres_μB": {"V": 2.25}}, "ground_state": {"method": "r²SCAN+U", "program": "dft", "energy_above_hull_meV_per_atom": 60, "band_gap_eV": 2.72, "magnetic_order": "antiferromagnetic"}, "run_times": {"this_property": ["HSE06 single point with band energies (12 atoms, 45 k-points, bands at 6 k-points, spin-polarised): 57 s on 16 vCPUs (AMD EPYC)."]}}